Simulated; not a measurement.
{"formula": "ZnGa2S4", "space_group": "I-4", "property": "the band gap as a Kohn–Sham gap plus an explicit derivative discontinuity", "method": {"name": "the GLLB-SC potential, starting from the crystal as relaxed in r²SCAN", "program": "GPAW 26.7.0", "run_in": "GLLB-SC", "in_general": "Kuisma and colleagues' potential (2010) models exact exchange, and jumps when an electron is added. It runs self-consistently on the ground state's structure, in any antiferromagnetic order, without spin–orbit coupling. Against measured gaps (Tran and Blaha's list, 2017), at measured cells, ours err by 0.35 eV without bias for 29 common s–p semiconductors. They average 0.8 eV too high for 19 wide-gap insulators, and 0.9 too low for four copper(I) compounds. GPAW gives the levels and the discontinuity, and our own scripts find the band edges. Any check in JDFTx uses pseudopotentials from an atomic solver of our own, since it can't read GPAW's files."}, "structure": {"cell": {"a": 5.311, "c": 10.399}, "sites": [["Zn", "2a", 0, 0, 0], ["Ga", "2b", 0, 0, 0.5], ["Ga", "2c", 0, 0.5, 0.25], ["S", "8g", 0.241, 0.2503, 0.6301]], "relaxed_in": "r²SCAN", "starting_structure": "a calculated one from the Materials Project"}, "values": {"band_gap_in_GLLB-SC_in_eV": 3.98, "excess_of_the_least_direct_gap_over_the_band_gap_in_GLLB-SC_in_eV": 0}, "notes_on_the_results": {"notes": ["Band gap in GLLB-SC, by GPAW, on the structure that r²SCAN gave: 3.98 eV, direct, at Γ.", "The Kohn–Sham levels lie 2.87 eV apart, and the derivative discontinuity raises the empty ones by 1.11 eV.", "Band gap in r²SCAN itself, by our DFT code in the ground state: 2.93 eV, direct, at Γ."]}, "run_times": {"this_calculation": ["GPAW, GLLB-SC ground state and band-edge search (7 atoms, 75 k-points): 64 s on 16 vCPUs (Intel Xeon)."]}}